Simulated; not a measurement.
{"formula": "CaPd2Bi", "space_group": "Pmmn", "property": "plasma frequency and Fermi velocity", "method": {"name": "r²SCAN", "program": "The DFT code and BoltzTraP2 26.3.1", "known_error": "In our tests on 28 metals, its plasma frequencies missed the measured ones by 13% in the median and were mostly too high, most of all in the magnets Fe and FeSn, at 1.7 and 2.6 times the measured."}, "notes": ["BoltzTraP2 interpolated the bands from 1367 irreducible k-points. The sums over the Fermi surface are at 300 K, without spin–orbit coupling. The plasma frequency is Drude's, unscreened. All electrons are taken to have one mean free path λ, which isn't calculated. Correlations that make electrons heavier are left out."], "caution": "The crystal's structure or ground state is in some doubt; see the notes after the results.", "values": {"plasma_frequency_eV": 3.99, "rms_fermi_velocity_1e5_m_per_s": 5.27, "resistivity_times_mean_free_path_1e-16_ohm_m2": 17.5, "lowest_plasma_frequency_eV": 2.96, "highest_plasma_frequency_eV": 4.78, "resistivity_times_mean_free_path_along_best_axis_1e-16_ohm_m2": 12.9, "resistivity_times_mean_free_path_along_worst_axis_1e-16_ohm_m2": 27.5}, "structure": {"origin_choice": 2, "cell": {"a": 4.773, "b": 6.841, "c": 5.304}, "sites": [["Ca", "2a", 0.25, 0.25, 0.1808], ["Pd", "4e", 0.25, 0.035, 0.6484], ["Bi", "2b", 0.25, 0.75, 0.2602]], "relaxed_in": "r²SCAN", "starting_structure": "a calculated one from the Alexandria database"}, "ground_state": {"method": "r²SCAN", "program": "dft", "energy_above_hull_meV_per_atom": 20, "magnetic_order": "none"}, "notes_on_the_results": {"notes": ["The plasma frequency is 4.78 eV along a, 4.02 along b and 2.96 along c, with a root mean square of 3.99. On their own k-mesh, these sums have 0.47 states per eV and atom at the Fermi level.", "The resistivity times λ is 12.9 × 10⁻¹⁶ Ω m² along a, 17.4 along b and 27.5 along c, with a harmonic mean of 17.5.", "The remaining notes are on the crystal's structure and ground state.", "Learned potentials relaxed some other structures of this formula and put them higher, and DFT didn't calculate them, so one may still be lower."]}, "run_times": {"this_property": ["r²SCAN single point with band energies (8 atoms, 240 k-points, bands at 84 k-points): 19 s on 4 vCPUs (AMD EPYC).", "r²SCAN single point with band energies, 6 runs (8 atoms, 240 k-points): from 9 s (bands at 200 k-points) to 25 s (bands at 1,367 k-points) on 16 vCPUs (AMD EPYC), summing to 83 s.", "BoltzTraP2, band interpolation and Boltzmann transport, 4 runs (8 atoms, 4 bands): from 6 s (84 irreducible k-points) to 16 s (1,367 irreducible k-points) on 4 vCPUs (AMD EPYC), summing to 35 s.", "Together these used 26 vCPU-minutes."]}}